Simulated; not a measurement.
{"formula": "V6PtGe", "space_group": "Pm-3", "property": "a calculation that gave no result", "of": {"calculation": "small strains"}, "method": {"name": "small strains, for the crystal as relaxed in r²SCAN", "program": "The DFT code for the ground state"}, "caution": "The crystal's structure or ground state is in some doubt; see the notes after the results.", "structure": {"cell": {"a": 4.774}, "sites": [["V", "6f", 0.2498, 0, 0.5], ["Pt", "1a", 0, 0, 0], ["Ge", "1b", 0.5, 0.5, 0.5]], "relaxed_in": "r²SCAN", "starting_structure": "a calculated one, made by putting other elements into a structure from the Materials Project or the Crystallography Open Database and relaxing it with the learned potential PET-OMat"}, "ground_state": {"method": "r²SCAN", "program": "dft", "energy_above_hull_meV_per_atom": 17, "magnetic_order": "antiferromagnetic", "kind_of_order_is_decided_in_this_method": false}, "notes_on_the_results": {"notes": ["A strained cell's electrons did not reach self-consistency.", "The remaining notes are on the crystal's structure and ground state.", "The magnetic order is undecided, since the lowest states are too close to rank with confidence. DFT often gives a metal weak moments that the real one lacks, so this one's may not be real.", "In its magnetic order, a distortion strains the crystal by up to 0.3% and shifts atoms by up to 0.01 Å, which is averaged out in the structure that is given."]}, "run_times": {"this_calculation": ["r²SCAN relaxation in a fixed cell for the elastic constants, 4 runs (8 atoms, 14×14×14 k-mesh, spin-polarised): from 1.9 min (3 steps) to 8.7 min (6 steps) on 16 vCPUs, summing to 17 min.", "r²SCAN relaxation in a fixed cell for the elastic constants, with its SCF unconverged, 6 runs (8 atoms, 14×14×14 k-mesh, spin-polarised, 3 steps): 37 min to 3.3 h each on 16 vCPUs, summing to 10 h.", "r²SCAN relaxation in a fixed cell for the elastic constants, 2 runs (8 atoms, 14×14×14 k-mesh, spin-polarised): 19 min (5 steps) and 40 min (8 steps) on 16 vCPUs (AMD EPYC).", "Together these used 183 vCPU-hours."]}}